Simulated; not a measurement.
{"formula": "CeNi2Al3", "space_group": "P6/mmm", "property": "surface energy and work function", "of": {"face": "(1 0 -1 1)", "terminations": ["Ni, with Al at 0.50 Å beneath it as cut", "CeAl2, with Ni at 1.01 Å beneath it as cut"]}, "method": {"name": "r²SCAN on a slab", "program": "dft", "known_error": "In our r²SCAN tests on four faces of Fe and Ni, work functions were 0.25 to 1.0 eV too low, and Fe's mean surface energy matched measurement; other magnets' are untested."}, "notes": ["The slab was started in the crystal's magnetic order, and no other was tried at the face.", "Its f electrons can settle in other orbitals than the crystal's, which isn't checked directly. In our tests that moved a metal's surface energy by about 0.1 J/m², and made an oxide's far too high.", "The surface stress is rough: in our test on one face of a metal, it went from 0.8 to 1.9 N/m with the mesh and the thickness.", "The moments are sizes, for each element's outermost atoms, however deep those lie. Each is within a sphere whose radius is about 0.4 of its atom's shortest bond, so a change in that bond at the face changes the value by that alone.", "The slab's two sides differ, so its energy and stress are their means, and any pair of numbers is in the order of the terminations.", "The slab is bare and stoichiometric. A learned potential (PET-OMat) chose its cut and starting positions, from which r²SCAN relaxed it, with its middle held. A reconstruction may have been missed, and no other thickness was tried.", "The remaining notes are on the crystal's structure and ground state.", "r²SCAN leaves the 4f electron of trivalent Ce at the Fermi level, which can make an insulator a metal. A partly filled 4f shell has several states in r²SCAN, and a calculation can end in one that is up to 0.1 eV per atom above the lowest.", "r²SCAN can give a metal moments that are too large, or that the real one lacks, and can choose the wrong order."], "caution": "Some of these results are doubtful; see the notes after them.", "values": {"mean_surface_energy_J_per_m2": 1.79, "work_function_eV": [4.33, 3.52], "mean_tensile_surface_stress_averaged_over_directions_N_per_m": 1.0, "outer_atoms_move_out_from_slab_middle_A": [{"Ni": -0.24}, {"Al": -0.01, "Ce": -0.04}], "moment_within_spheres_of_topmost_atoms_μB": [{"Ce": 0.78}, {"Ce": 0.97}], "their_moment_within_spheres_in_the_crystal_μB": [{"Ce": 0.58}, {"Ce": 0.58}]}, "structure": {"cell": {"a": 5.267, "c": 4.023}, "sites": [["Ce", "1a", 0, 0, 0], ["Ni", "2c", "1/3", "2/3", 0], ["Al", "3g", 0.5, 0, 0.5]], "relaxed_in": "r²SCAN", "starting_structure": "a calculated one from the Materials Project", "slab": {"atoms": 48, "thickness_A": 12.1, "surface_cell": {"a": 6.63, "b": 9.97, "gamma": 75.8}}}, "ground_state": {"method": "r²SCAN", "program": "dft", "energy_above_hull_meV_per_atom": 13, "magnetic_order": "antiferromagnetic"}, "notes_on_the_results": {"notes": ["Those differ slightly, which adds to the error of any difference between the runs, and can by itself fail a check.", "The cut breaks 18.7 Ce–Al (3.31 Å), 18.7 Ni–Al (2.52 Å), 9.4 Ce–Ni (3.04 Å), 6.2 Al–Al (2.63 Å) and 3.1 Ni–Ni (3.04 Å) bonds per nm², for the two new faces together.", "Another cut of this face gives 1.76 J/m².", "The remaining notes are on the crystal's structure and ground state.", "The crystal lies 13 meV per atom above another structure of this formula, one built by analogy with a form of LaNi₂Al₃, in space group Cmcm."]}, "run_times": {"this_property": ["The learned potential PET-OMat, first guess at the structure, which DFT may not use (12 atoms): 12 s on 4 vCPUs (Intel Xeon).", "The learned potential PET-OMat, screening and relaxations of candidate slabs, 3 runs (at most 96 atoms): from 31 s (1 face) to 1.9 min (12 faces) on 16 vCPUs (AMD EPYC), summing to 3.5 min.", "r²SCAN relaxation in a fixed cell, with its SCF unconverged, 2 runs (spin-polarised, cell with vacuum): 6.9 min (24 atoms, 63 k-points) and 12 min (36 atoms, 28 k-points) on 16 vCPUs (Intel Xeon).", "r²SCAN relaxation in a fixed cell (24 atoms, 63 k-points, spin-polarised, cell with vacuum, 6 steps): 93 min on 16 vCPUs (Intel Xeon).", "r²SCAN relaxation in a fixed cell (36 atoms, 28 k-points, spin-polarised, cell with vacuum, 4 steps): 34 min on 32 vCPUs (Intel Xeon).", "r²SCAN single point, with its SCF unconverged, 2 runs (spin-polarised, cell with vacuum): 8.3 min (24 atoms, 154 k-points) and 36 min (36 atoms, 66 k-points) on 16 vCPUs.", "r²SCAN single point, 2 runs (spin-polarised, cell with vacuum): 45 min (24 atoms, 154 k-points) and 1.8 h (36 atoms, 66 k-points) on 32 vCPUs (Intel Xeon).", "r²SCAN single point, 5 runs (spin-polarised): from 25 s (12 atoms, 1,122 k-points) to 11 min (48 atoms, 54 k-points, cell with vacuum) on 16 vCPUs (Intel Xeon), summing to 18 min.", "r²SCAN relaxation in a fixed cell, 2 runs (48 atoms, 24 k-points, spin-polarised, cell with vacuum): 3.7 min (8 steps) and 4.8 min (5 steps) on 16 vCPUs.", "Together these used 149 vCPU-hours.", "These runs were for 4 cuts of its faces together."]}}